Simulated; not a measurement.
{"formula": "Ag2As3Se6", "space_group": "C2/m", "property": "plasma frequency and Fermi velocity", "method": {"name": "r²SCAN", "program": "The DFT code and BoltzTraP2 26.3.1", "known_error": "In our tests on 28 metals, its plasma frequencies missed the measured ones by 13% in the median and were mostly too high, most of all in the magnets Fe and FeSn, at 1.7 and 2.6 times the measured."}, "notes": ["BoltzTraP2 interpolated the bands from 251 irreducible k-points. The sums over the Fermi surface are at 300 K, without spin–orbit coupling. The plasma frequency is Drude's, unscreened. All electrons are taken to have one mean free path λ, which isn't calculated. Correlations that make electrons heavier are left out."], "structure": {"cell": {"a": 6.598, "b": 11.46, "c": 6.927, "beta": 109.12}, "sites": [["Ag", "4g", 0, 0.1645, 0], ["As", "2c", 0, 0, 0.5], ["As", "4h", 0, 0.3292, 0.5], ["Se", "4i", 0.25, 0, 0.2605], ["Se", "8j", 0.2462, 0.1682, 0.7362]], "relaxed_in": "r²SCAN", "starting_structure": "a calculated one from the Alexandria database"}, "values": {"plasma_frequency_eV": 3.11, "rms_fermi_velocity_1e5_m_per_s": 4.86, "resistivity_times_mean_free_path_1e-16_ohm_m2": 25.6, "lowest_plasma_frequency_eV": 2.38, "highest_plasma_frequency_eV": 3.59, "resistivity_times_mean_free_path_along_best_axis_1e-16_ohm_m2": 19.8, "resistivity_times_mean_free_path_along_worst_axis_1e-16_ohm_m2": 39.3}, "ground_state": {"method": "r²SCAN", "program": "dft", "energy_above_hull_meV_per_atom": 62, "magnetic_order": "none"}, "notes_on_the_results": {"notes": ["The plasma frequency is 3.59 eV at 11° from a, 3.25 along b and 2.38 at 11° from the normal to the ab plane, with a root mean square of 3.11. On their own k-mesh, these sums have 0.35 states per eV and atom at the Fermi level.", "The resistivity times λ is 19.8 × 10⁻¹⁶ Ω m² at 11° from a, 24.3 along b and 39.3 at 11° from the normal to the ab plane, with a harmonic mean of 25.6."]}, "run_times": {"this_property": ["r²SCAN single point with band energies, 3 runs (11 atoms, 192 k-points): from 16 s (bands at 94 k-points) to 28 s (bands at 320 k-points) on 16 vCPUs (AMD EPYC), summing to 63 s.", "BoltzTraP2, band interpolation and Boltzmann transport, 2 runs (11 atoms, 3 bands): 2 s (94 irreducible k-points) and 2 s (251 irreducible k-points) on 4 vCPUs (Intel Xeon).", "Together these used 17 vCPU-minutes."]}}